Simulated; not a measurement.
{"formula": "Pd2TiSn", "space_group": "P4/mmm", "property": "band gap", "method": {"name": "HSE06, without phonons or spin–orbit coupling", "program": "dft", "known_error": "In our tests HSE06 closed several narrow gaps, of up to 0.3 eV, and an optical one of 0.75 eV. A zero can also be false where the real crystal has a lower symmetry."}, "caution": "The crystal's structure or ground state is in some doubt; see the notes after the results.", "values": {"band_gap_eV": 0.0, "band_gap_with_spin_orbit_eV": null}, "structure": {"cell": {"a": 3.369, "c": 5.991}, "sites": [["Pd", "2g", 0, 0, 0.2238], ["Ti", "1c", 0.5, 0.5, 0], ["Sn", "1d", 0.5, 0.5, 0.5]], "relaxed_in": "r²SCAN", "starting_structure": "a calculated one from the Alexandria database"}, "ground_state": {"method": "r²SCAN", "program": "dft", "energy_above_hull_meV_per_atom": 104, "band_gap_eV": 0.0, "band_gap_with_spin_orbit_eV": 0.0, "magnetic_order": "none"}, "notes_on_the_results": {"notes": ["HSE06 with spin–orbit coupling wasn't run, since so plain a metal would have no gap with it either.", "The remaining notes are on the crystal's structure and ground state.", "Another structure of this formula, one from the Materials Project in space group Fm-3m, lies 79 meV per atom below the crystal."]}, "run_times": {"this_property": ["HSE06 single point with band energies (4 atoms, 216 k-points, bands at 6 k-points): 6 s on 16 vCPUs (AMD EPYC)."]}}